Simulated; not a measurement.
{"formula": "Na2NiAlF7", "space_group": "Imma", "property": "band gap and magnetic moments under pressure", "method": {"name": "r²SCAN+U (U = 2.4 eV on Ni), from cells of slightly less and more volume with the shape and atoms relaxed, at 0 K", "program": "dft", "known_error": "In our tests of r²SCAN on nine mostly stiff crystals without moments, the gap's dE/d ln V was on average 1.0 eV from the measured one and its dE/dP 7 meV per GPa, though a soft crystal's error per GPa can be many times that, and those tests say nothing of a magnet's slopes."}, "notes": ["The remaining notes are on the crystal's structure and ground state.", "In our tests on five chlorides and bromides, the gap in r²SCAN with a U was up to 1.5 eV too narrow. We have tested no fluoride, whose gap may be several eV too narrow.", "r²SCAN+U can choose the wrong magnetic order, or give one to a crystal that really has none."], "caution": "Some of these results are doubtful; see the notes after them.", "structure": {"cell": {"a": 7.029, "b": 10.033, "c": 7.324}, "sites": [["Na", "4a", 0, 0, 0], ["Na", "4c", 0.25, 0.25, 0.25], ["Ni", "4d", 0.25, 0.25, 0.75], ["Al", "4b", 0, 0, 0.5], ["F", "4e", 0, 0.25, 0.8735], ["F", "8h", 0, 0.084, 0.2781], ["F", "16j", 0.187, 0.1124, 0.5651]], "relaxed_in": "r²SCAN+U (U = 2.4 eV on Ni)", "starting_structure": "a calculated one from the Materials Project"}, "values": {"gap_slope_with_pressure_meV_per_GPa": 10.6, "gap_slope_with_log_volume_eV": -0.77, "least_direct_gap_slope_with_log_volume_eV": -0.8, "log_moment_slope_with_log_volume": -0.02, "hydrostatic_bulk_modulus_GPa": 72.7}, "ground_state": {"method": "r²SCAN+U", "program": "dft", "energy_above_hull_meV_per_atom": 4, "band_gap_eV": 5.34, "magnetic_order": "antiferromagnetic"}, "notes_on_the_results": {"notes": ["With 2% less and more volume (steps of 0.02 in ln V), and the shape and atoms relaxed, in the same magnetic order, the pressure changes by +1.52 and −1.39 GPa, which is a bulk modulus of 72.7 GPa. Each 1% of volume changes a by 0.37%, b by 0.26% and c by 0.37%.", "The r²SCAN+U gap changes by +15 meV when squeezed and by −15 meV when stretched, so dE/d ln V is −0.77 eV and dE/dP is 10.6 meV per GPa.", "The least direct gap changes by +16 meV when squeezed and by −16 meV when stretched, so its dE/d ln V is −0.80 eV and its dE/dP is 11.0 meV per GPa.", "The integral of the spin density's size, which is 0.18 μB per atom, changes by +0.03% when squeezed and by −0.03% when stretched, so d ln m/d ln V is −0.02.", "A slope of under 1 eV in the volume is within the method's error, so even its sign is unsure."]}, "run_times": {"this_property": ["r²SCAN+U relaxation in a fixed cell, 6 runs (22 atoms, 144 k-points, spin-polarised): from 21 s (1 step) to 49 s (4 steps) on 16 vCPUs (AMD EPYC), summing to 3.8 min.", "r²SCAN+U single point with band energies, 3 runs (22 atoms, 144 k-points, spin-polarised): from 18 s (bands at 26 k-points) to 25 s (bands at 54 k-points) on 16 vCPUs (AMD EPYC), summing to 62 s.", "Together these used 78 vCPU-minutes."]}}